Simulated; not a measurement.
{"formula": "V3Te4Se2", "space_group": "C2/m", "property": "relaxed structure and formation energy", "method": {"name": "r²SCAN+rVV10", "program": "dft", "known_error": "On layered crystals in our tests, it missed measured formation enthalpies by 0.08 eV per atom and volumes by 1.9% on average. Its competing phases and elements may have used any of our builds. Put on one zero, their energies agreed within 0.13 meV per atom in nine of ten, but about one magnetic run in fifty ended in another state."}, "notes": ["A learned potential took the relaxation's first steps, and DFT finished it. No distortion of lower symmetry was looked for, except any that an order of spins or orbitals brings, so the crystal may be unstable against one.", "The values with spin–orbit coupling rest on a further run, with no atom moved and the spins started along c. All the others leave it out.", "The hull is built from a list of measured and predicted phases of these elements, in the same method. Most of those were relaxed by a learned potential and then loosely by DFT, which in a few left the potential's cell as it was.", "In our tests the cohesive energies of 22 transition metals missed by 0.4 eV per atom on average, and a compound carries its elements' errors in proportion.", "The states at the Fermi level are averaged over about 0.1 eV.", "A label such as V1 counts that element's sites, in the structure's order.", "The formation energy is relative to bcc V, trigonal Te and trigonal Se.", "Our list of phases has no other structure of this formula, so none was compared.", "Without a U, r²SCAN+rVV10 can turn an insulating sulfide or selenide with moments into a metal, as r²SCAN did GaV₄S₈ in our tests, though most such metals had no gap in HSE06 either.", "r²SCAN+rVV10 can give a metal moments that are too large, or that the real one lacks, and can choose the wrong order.", "r²SCAN's large moments on V made several metals' volumes over 5% too large in our tests."], "caution": "Some of these results are doubtful; see the notes after them.", "values": {"formation_energy_eV_per_atom": -0.589, "energy_above_hull_meV_per_atom": 95, "cohesive_energy_eV_per_atom": 3.95, "band_gap_eV": 0.0, "states_at_fermi_level_per_eV_per_atom": 0.35, "unenhanced_sommerfeld_coefficient_mJ_per_K2_per_mol_of_atoms": 0.82, "density_g_per_cm3": 6.2, "volume_Å3_per_atom": 24.44, "magnetic_order": "ferromagnetic", "kind_of_order_is_decided_in_this_method": false, "net_moment_μB_per_formula_unit": 4.56, "formation_energy_with_spin_orbit_eV_per_atom": -0.588, "band_gap_with_spin_orbit_eV": 0.0, "states_at_fermi_level_with_spin_orbit_per_eV_per_atom": 0.37, "dimensions_of_bonding": 2, "is_polar": false, "nearest_neighbours_Å": {"V–Se": 2.46, "V–Te": 2.58}, "neighbours": {"V1": "2 Se at 2.54 Å, 4 Te at 2.74 Å and 4 V at 3.35 Å [VSe₂Te₄ octahedron, angles 84 to 96°]", "V2": "2 Se at 2.46 Å, 4 Te (1 at 2.58, 1 at 2.77 and 2 at 2.80 Å) and 2 V at 3.35 Å [VSe₂Te₄ octahedron, angles 74 to 102°]", "Te1": "3 V (1 at 2.77 and 2 at 2.80 Å)", "Te2": "3 V (1 at 2.58 and 2 at 2.74 Å)", "Se": "3 V (2 at 2.46 and 1 at 2.54 Å)"}, "lowest_mixture_of_other_formulas": [{"formula": "VTe2", "space_group": "Pa-3", "share_of_atoms": 0.5, "formation_energy_eV_per_atom": -0.547, "structure_is_by_analogy": true}, {"formula": "V3Se4", "space_group": "C2/m", "share_of_atoms": 0.389, "formation_energy_eV_per_atom": -1.055, "structure_is_from": "the Materials Project"}, {"formula": "Te", "share_of_atoms": 0.111}], "energy_above_that_mixture_meV_per_atom": 95}, "structure": {"cell": {"a": 14.376, "b": 3.684, "c": 8.616, "beta": 105.41}, "sites": [["V", "2a", 0, 0, 0], ["V", "4i", 0.3606, 0, 0.7036], ["Te", "4i", 0.2913, 0, 0.3713], ["Te", "4i", 0.3598, 0, 0.0028], ["Se", "4i", 0.027, 0, 0.3031]], "relaxed_in": "r²SCAN+rVV10", "before_relaxation": {"source": "a calculated one, made by putting other elements into a structure from the Materials Project or the Crystallography Open Database and relaxing it with the learned potential PET-OMat", "space_group": "C2/m", "cell": {"a": 15.178, "b": 3.48, "c": 8.915, "beta": 111.16}, "sites": [["V", "2a", 0, 0, 0], ["V", "4i", 0.3612, 0, 0.7127], ["Te", "4i", 0.2905, 0, 0.3747], ["Te", "4i", 0.3621, 0, 0.0023], ["Se", "4i", 0.0299, 0, 0.3024]]}}, "notes_on_the_results": {"notes": ["Through its 4 Te and 2 Se, each V shares edges with 6 V.", "The strongest bonds, judged by their lengths, form layers, and the shortest contact between those is Te–Te at 3.56 Å.", "The magnetic order is undecided, since the lowest states are too close to rank with confidence."]}, "run_times": {"relaxation_and_ground_state": ["The learned potential PET-OMat, first guess at the structure, which DFT may not use (9 atoms): 12 s on 4 vCPUs (AMD EPYC).", "r²SCAN+rVV10 single point (9 atoms, 60 k-points, spin-polarised): 16 s on 4 vCPUs (AMD EPYC).", "r²SCAN+rVV10 single point, 26 runs (light settings): from 9 s (9 atoms, 240 k-points) to 54 s (36 atoms, 72 k-points, spin-polarised) on 16 vCPUs (AMD EPYC), summing to 8.8 min.", "r²SCAN+rVV10 relaxation, 11 runs (spin-polarised): from 37 s (9 atoms, 200 k-points, 6 steps) to 6.6 min (36 atoms, 48 k-points, 12 steps) on 16 vCPUs (AMD EPYC), summing to 17 min.", "r²SCAN+rVV10 single point with band energies (9 atoms, 480 k-points, bands at 282 k-points, spin-polarised): 45 s on 16 vCPUs (AMD EPYC).", "r²SCAN+rVV10 single point with density of states (9 atoms, 96 k-points, 768-point k-mesh for the density of states, spin-polarised): 21 s on 16 vCPUs (AMD EPYC).", "r²SCAN+rVV10+SOC single point with density of states (9 atoms, 96 k-points, 768-point k-mesh for the density of states): 4.0 min on 16 vCPUs (AMD EPYC).", "Together these used 8.3 vCPU-hours."]}}